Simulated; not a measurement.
{"formula": "Hg2SO4", "space_group": "P2/c", "property": "relaxed structure and ground state", "method": {"name": "PBEsol", "program": "VASP 6.6.1", "in_general": "The crystal is relaxed with density functional theory in VASP, a plane-wave PAW code, using PBEsol, a GGA functional, with spin. DFT starts from a learned potential's guess (PET-MAD or PET-OMat) where that lies near the starting structure, and from the starting structure too where the guess goes far. A few collinear magnetic orders are tried wherever a moment survives, and the relaxation keeps the starting symmetry unless such an order lowers it. All this is at 0 K, for perfectly ordered crystals, without zero-point energy, spin–orbit coupling, a Hubbard U or long-range dispersion forces. VASP gives the energies, forces and stresses, and our own optimiser moves the atoms and the cell, with the stress corrected for the finite cutoff."}, "values": {"volume_Å3_per_atom": 16.98, "density_g_per_cm3": 6.95, "formation_energy_eV_per_atom": -1.003, "band_gap_eV": 2.15, "least_direct_gap_eV": 2.84, "magnetic_order": "none"}, "structure": {"cell": {"a": 6.248, "b": 4.512, "c": 8.439, "beta": 92.49}, "sites": [["Hg", "4g", 0.3091, 0.0703, 0.027], ["S", "2e", 0, 0.4351, 0.25], ["O", "4g", 0.0044, 0.233, 0.1049], ["O", "4g", 0.1993, 0.3929, 0.7623]], "relaxed_in": "PBEsol", "starting_structure": "a measured one from the Crystallography Open Database", "before_relaxation": {"space_group": "P2/c", "cell": {"a": 6.277, "b": 4.429, "c": 8.36, "beta": 91.7}, "sites": [["Hg", "4g", 0.3068, 0.0529, 0.0203], ["S", "2e", 0, 0.4326, 0.25], ["O", "4g", 0.0038, 0.228, 0.1058], ["O", "4g", 0.1943, 0.3901, 0.7586]]}}, "measured": ["Measured at 295 K: a = 6.277 Å, b = 4.429 Å, c = 8.360 Å and β = 91.70° (Weil, Acta Crystallographica E, 2014; COD 2239823). The relaxed volume is 2.3% larger. In the measured cell, the relaxed fractional coordinates put every atom within 0.10 Å of its measured place."], "notes_on_the_results": {"notes": ["Relaxed Hg₂SO₄: space group P2/c, 14 atoms in the primitive cell, 16.98 Å³ per atom, 6.95 g/cm³", "Neighbours: Hg has 3 O (1 at 2.17, 1 at 2.60 and 1 at 2.73 Å) and 1 Hg at 2.53 Å [HgO₃, with angles of 70, 77 and 83°; 1 more O at 2.98 Å]. S has 4 O (2 at 1.47 and 2 at 1.53 Å). O1 has 1 S at 1.53 Å and 2 Hg at 2.17 and 2.60 Å. O2 has 1 S at 1.47 Å and 1 Hg at 2.73 Å (S–O–Hg 121°).", "The strongest bonds, judged by their lengths, form chains, and the shortest contact between those is Hg–O at 2.60 Å.", "Formation energy: −1.003 eV per atom, from solid Hg (space group R-3m), orthorhombic S₈ (space group Fddd) and O₂ molecules.", "Magnetism: no moments survive from a start with parallel spins.", "Band gap (PBEsol): 2.15 eV, indirect, from the zone-boundary point k = (0.5, 0.5, 0) to the zone-boundary point k = (0.5, 0, 0). The least direct gap is 2.84 eV, at a point near k = (0.5, 0, −0.08). Here k is in the reciprocal axes of the conventional cell."]}, "run_times": {"this_calculation": ["VASP, PBEsol single point (14 atoms, 24 k-points, spin-polarised, light settings): 41 s on 16 vCPUs (AMD EPYC).", "The learned potential PET-OMat, finite-difference Hessian to precondition DFT's relaxation, 2 runs (14 atoms): 10 s each on 4 vCPUs (AMD EPYC).", "VASP, PBEsol relaxation, 2 runs (14 atoms): 2.4 min (24 k-points, 5 steps) and 2.7 min (90 k-points, 3 steps) on 16 vCPUs (AMD EPYC).", "VASP, PBEsol single point with band energies (14 atoms, 48 k-points, bands at 123 k-points): 2.8 min on 16 vCPUs (Intel Xeon).", "Together these used 2.3 vCPU-hours."]}}